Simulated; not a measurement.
{"material": "A free film of rock salt (Fm-3m) MgO with (110) faces, 10 layers of cations thick, in a 2×2 cell, at its crystal's own lattice, with 2 × (HF taken up) on each face of the cell", "series": ["A free film of rock salt (Fm-3m) MgO with (110) faces, 10 layers of cations thick, in a 2×2 cell, at its crystal's own lattice, with both faces ended alike. What changes is the ending.", "A free film of a compound in the phase rock salt (Fm-3m) with (110) faces, 10 layers of cations thick, in a 2×2 cell, at its crystal's own lattice, with 2 × (HF taken up) on each face of the cell. What changes is the compound.", "A free film of rock salt (Fm-3m) MgO with (110) faces, 10 layers of cations thick, in a 2×2 cell, at its crystal's own lattice, with n × (HF taken up) on each face of the cell. What changes is the number n."], "method": "Plane-wave PAW DFT in VASP 6.6.1, with static nuclei and a 600 eV cutoff, on a neutral periodic film of Mg40O40F4H4 with 14 Å of vacuum and a dipole correction. It was cut from the crystal's r²SCAN+rVV10 structure (indexed on a cell of 4.187, 4.187 and 4.187 Å at 90.0°, 90.0° and 90.0°), with a face of 5.921 × 8.374 Å at 90.0°. Energies are on a 3×1 k-mesh that is shifted off Γ. Levels are on a 3×2 one with Γ, which can miss a band's edge, and so are HSE06's energies, as differences from r²SCAN+rVV10's. One-shot HSE06 is HSE06's energy and levels on r²SCAN+rVV10's orbitals, without self-consistency. There is no vibrational energy, substrate or electrode. The learned potential PET-MAD, with an electrostatic term of ours, relaxed 483 arrangements of a face on 1 cut of the crystal, with the inside held, and then 48 whole films. With its steps, r²SCAN+rVV10 relaxed 3 structures, and this is the lowest that keeps the phase. The others ended +0.10 and +0.19 eV from it. No larger cell was searched, and no other phase unless the film fell into it. Its cations were cut only as they can be in the face's smallest cell. Every atom was free, with no symmetry. The other functionals' values are single points on that structure and on its crystal's. By our own marks, a film keeps its phase if at most a twentieth of its middle layers' bonds break, as few are new, and as vectors they lie within 0.35 Å of the crystal's on average. A bond that moves by over 1.2 Å counts as broken.", "known_errors": ["We have no measured energy for this sort of ending.", "The crystals' ionisation energies in HSE06, one-shot or self-consistent, against 9 from photoemission on oxides and GaN: 7% off on average (our mark is 10%), and 3 are too large in size; the changes between them are 71% off (mark 50%), and 24 of 27 go the right way. This missed our marks.", "A search with twice the effort, from another seed, found a lower form, by over 0.02 J/m², in 3 of 34 films with an ending or moved ions that keep their phase. The largest gain was 0.09 J/m², or 8% of their mean surface energy.", "The records give the forms so found, but a film with no such start may have missed as much.", "With hydrogen on the faces, the levels depend on which of several nearly tied arrangements is lowest. In 33 of our first 94 watered films with several forms, those within 0.1 eV of each other differed by over 0.5 eV in the vacuum's step, and by up to 1.9 eV, or 30% of an ionisation energy.", "In PBEsol, Quantum ESPRESSO's energies for each area differ from VASP's by 1.1% on average, in 82 of our bare films.", "On average over the 12 of our bare MgO films that had both, one-shot HSE06 differs from self-consistent HSE06 by 0.3% in the energy for each area, +0.18 eV (+3.1%) in the ionisation energy and +0.05 eV (+1.3%) in the gap."], "thickness_at_the_crystal's_density_nm": 1.48, "r²SCAN+rVV10_phase": "Of the 144 bonds that its middle has as cut, it has broken 0, and it has made 0 new. As vectors they lie 0.02 Å from the crystal's. The coordination there is 6.0. So it keeps its phase.", "energies": {"about": "The film's energy over that of its crystal and the gases, for the area of its two faces, so it's their mean. The cell takes up 4 HF, as free molecules at 0 K.", "surface_energy_J_per_m2": {"r²SCAN+rVV10": 0.54, "r²SCAN": 0.407, "PBEsol": 0.422, "LDA": 0.39, "one-shot HSE06": 0.395, "spread_as_percent_of_the_main_value": 28}, "the_compound's_usual_phase": "rock salt (Fm-3m)", "the_film's_energy_over_that_phase's_crystal_and_the_gases_meV_per_cation": {"r²SCAN+rVV10": 83.6, "r²SCAN": 63.0, "PBEsol": 65.3, "LDA": 60.4, "one-shot HSE06": 61.1}, "coverage": "4.03 × (HF taken up) per nm²", "energy_of_the_change_from_the_bare_film_eV": {"for": "each (HF taken up)", "r²SCAN+rVV10": -3.348, "r²SCAN": -3.267, "PBEsol": -3.006, "LDA": -3.342, "one-shot HSE06": -3.118, "methods_agree_on_the_sign": "yes"}}, "r²SCAN+rVV10_stress": {"about": "The film's stress beyond its crystal's, as the mean of its two faces. It's positive where a face would shrink, and x is along the cell's first axis.", "surface_stress_N_per_m": {"xx": -2.62, "yy": 1.0, "xy": 0.0}}, "levels_eV": {"the_top's_vacuum_over_the_bottom's": {"r²SCAN+rVV10": 0.0, "r²SCAN": 0.0, "PBEsol": 0.0, "LDA": 0.0}, "about_the_edges": "Against the vacuum beside each face. The film's own edges are its last filled and first empty levels, wherever in the film they lie. The crystal's edges are those of the bulk, placed by the mean potential at the middle layers' cations, so they leave out surface states and confinement.", "the_film's_own_edges": {"r²SCAN+rVV10": {"top": {"ionisation_energy": 6.69, "electron_affinity": 2.31}, "bottom": {"ionisation_energy": 6.69, "electron_affinity": 2.31}, "gap": 4.38}, "one-shot HSE06": {"top": {"ionisation_energy": 7.55, "electron_affinity": 2.16}, "bottom": {"ionisation_energy": 7.55, "electron_affinity": 2.15}, "gap": 5.4}}, "the_crystal's_edges": {"r²SCAN+rVV10": {"top": {"ionisation_energy": 7.1, "electron_affinity": 1.35}, "bottom": {"ionisation_energy": 7.1, "electron_affinity": 1.35}, "gap": 5.75}, "one-shot HSE06": {"top": {"ionisation_energy": 7.88, "electron_affinity": 1.28}, "bottom": {"ionisation_energy": 7.88, "electron_affinity": 1.28}, "gap": 6.6}}, "change_in_the_crystal's_ionisation_energy_from_the_bare_film_as_the_faces'_mean": {"r²SCAN+rVV10": 1.29, "one-shot HSE06": 1.29, "methods_agree_on_the_sign": "yes"}}, "r²SCAN+rVV10_structure": {"about": "Coordinations are Hoppe's effective ones, with their weighted bond lengths. An anion's charge is Bader's, with its hydrogens'. A face's anions are those down to 1.2 Å under its outer layer of cations.", "space_group_within_0.05_A": "P-1", "its_cut_leaves_two_like_faces": true, "the_crystal": {"coordination": 6.0, "bond_A": 2.093, "bader_charge_e": 1.67, "anions": ["4 O on 6 cations at 2.09 Å, -1.67 e"]}, "layers_of_cations_from_the_top": {"coordination": [4.5, 5.9, 6.0, 6.0, 6.0, 6.0, 6.0, 6.0, 5.9, 4.5], "bond_A": [2.006, 2.072, 2.096, 2.092, 2.094, 2.094, 2.092, 2.096, 2.072, 2.006], "bader_charge_e": [1.68, 1.67, 1.67, 1.67, 1.67, 1.67, 1.67, 1.67, 1.67, 1.68]}, "spacings_between_them_A": [1.44, 1.496, 1.479, 1.48, 1.483, 1.48, 1.48, 1.496, 1.441], "their_changes_from_the_crystal's_percent": [-2.7, 1.0, -0.1, 0.0, 0.2, 0.0, 0.0, 1.0, -2.7], "each_face's_anions_and_any_foreign_ones_inside": {"top": ["2 F on 2 cations at 1.91 Å, -0.87 e", "2 O on 4 cations at 1.96 Å, -1.62 e", "2 OH on 4 cations at 2.17 Å, -0.86 e"], "bottom": ["2 F on 2 cations at 1.91 Å, -0.87 e", "2 O on 4 cations at 1.96 Å, -1.62 e", "2 OH on 4 cations at 2.17 Å, -0.86 e"]}, "cell_A": [[5.921, 0.0, 0.0], [0.0, 8.374, 0.0], [0.0, 0.0, 29.9]], "fractional_positions": {"F": "0.2516 0.0006 0.7658; 0.2513 0.5004 0.7658; 0.0005 0.7501 0.2343; 0.0002 0.2501 0.2342", "H": "0.1068 0.7503 0.7490; 0.3957 0.2503 0.7490; 0.8561 0.0003 0.2510; 0.1450 0.5003 0.2510", "O": "0.0106 0.7504 0.7228; 0.4916 0.2505 0.7228; 0.9998 0.2503 0.7182; 0.5022 0.7503 0.7182; 0.7511 0.5003 0.6766; 0.7511 0.0003 0.6766; 0.2510 0.0003 0.6718; 0.2510 0.5003 0.6718; 0.9992 0.7503 0.6247; 0.5027 0.2503 0.6247; 0.9992 0.2503 0.6226; 0.5027 0.7503 0.6225; 0.7509 0.5003 0.5748; 0.7509 0.0003 0.5747; 0.2509 0.0003 0.5742; 0.2510 0.5003 0.5741; 0.0006 0.7503 0.5250; 0.5010 0.2503 0.5249; 0.0005 0.2503 0.5246; 0.5011 0.7503 0.5244; 0.7506 0.5003 0.4756; 0.2511 0.0003 0.4755; 0.7506 0.0003 0.4752; 0.2510 0.5003 0.4750; 0.0008 0.7503 0.4260; 0.0008 0.2503 0.4259; 0.5008 0.2502 0.4253; 0.5008 0.7503 0.4252; 0.7490 0.5003 0.3775; 0.2525 0.0002 0.3774; 0.7490 0.0002 0.3753; 0.2525 0.5002 0.3753; 0.0008 0.7502 0.3283; 0.0006 0.2502 0.3282; 0.5006 0.2502 0.3234; 0.5007 0.7503 0.3234; 0.7495 0.5003 0.2819; 0.2518 0.0003 0.2818; 0.7601 0.0000 0.2772; 0.2412 0.5000 0.2772", "Mg": "0.0173 0.0184 0.7220; 0.0173 0.4822 0.7220; 0.4851 0.5184 0.7220; 0.4851 0.9822 0.7220; 0.7518 0.7503 0.6754; 0.7504 0.2503 0.6754; 0.2453 0.2503 0.6722; 0.2567 0.7503 0.6722; 0.0003 0.0007 0.6238; 0.0003 0.4999 0.6238; 0.5016 0.5007 0.6238; 0.5016 0.9999 0.6238; 0.7507 0.7502 0.5745; 0.7511 0.2503 0.5745; 0.2503 0.2502 0.5741; 0.2514 0.7503 0.5741; 0.0010 0.0004 0.5248; 0.0009 0.5001 0.5248; 0.5008 0.5004 0.5248; 0.5006 0.0001 0.5248; 0.7508 0.7501 0.4753; 0.7510 0.2504 0.4752; 0.2508 0.7504 0.4752; 0.2506 0.2501 0.4752; 0.0003 0.5002 0.4259; 0.0013 0.0003 0.4259; 0.5010 0.5003 0.4255; 0.5005 0.0002 0.4255; 0.7501 0.2506 0.3762; 0.7501 0.7499 0.3762; 0.2515 0.7506 0.3762; 0.2514 0.2499 0.3762; 0.9950 0.5002 0.3278; 0.0064 0.0002 0.3278; 0.4999 0.5003 0.3246; 0.5013 0.0003 0.3246; 0.7666 0.2684 0.2780; 0.7667 0.7321 0.2780; 0.2345 0.7684 0.2780; 0.2344 0.2321 0.2780"}}, "run_times": ["a search of the faces with the learned potential PET-MAD, 5 runs (20 to 88 atoms): 69 to 382 s each on 16 vCPUs (AMD EPYC, Intel Xeon).", "relaxations with the learned potential PET-MAD (88 atoms): 36 s on 8 vCPUs (Intel Xeon).", "a film's PBEsol single point in Quantum ESPRESSO (20 atoms): 116 s on 16 vCPUs (AMD EPYC).", "a crystal's PBEsol single point in Quantum ESPRESSO (2 atoms): 17 s on 8 vCPUs (AMD EPYC)."]}